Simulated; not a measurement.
{"formula": "La2SiO5", "space_group": "P2_1/c", "property": "point defect", "of": {"defect": "Mg on La's site", "site": ["La", "4e", 0.0106, 0.125, 0.233]}, "method": {"name": "HSE06 supercell at one k-point, with the atoms held where r²SCAN left them after a search in PBEsol, and corrected for its size", "program": "VASP 6.6.1, with our DFT code for the band gap and the permittivities, and pydefect 0.10.1 for the correction", "known_error": "Only two deep acceptors' levels were checked, which were 0.06 and 0.13 eV deeper than measured."}, "notes": ["The remaining notes are on the crystal's structure and ground state.", "The gap in r²SCAN is typically 20 to 30% too narrow, by our tests."], "caution": "Some of these results are doubtful; see the notes after them.", "values": {"host_band_gap_eV": 6.24, "stable_charges": [2, 1, -1], "transition_levels": [{"charges": "+2/+1", "above_valence_band_eV": 1.05, "below_conduction_band_eV": 5.18}, {"charges": "+1/-1", "above_valence_band_eV": 1.53, "below_conduction_band_eV": 4.71}]}, "structure": {"cell": {"a": 9.307, "b": 7.591, "c": 7.023, "beta": 108.86}, "sites": [["La", "4e", 0.0106, 0.125, 0.233], ["La", "4e", 0.3895, 0.1566, 0.0947], ["Si", "4e", 0.299, 0.5755, 0.0421], ["O", "4e", 0.112, 0.1269, 0.9531], ["O", "4e", 0.1207, 0.6313, 0.9944], ["O", "4e", 0.2916, 0.0725, 0.3674], ["O", "4e", 0.3656, 0.0372, 0.7515], ["O", "4e", 0.4087, 0.7412, 0.0529]], "relaxed_in": "r²SCAN", "starting_structure": "a calculated one from the Materials Project"}, "ground_state": {"method": "r²SCAN", "program": "our DFT code", "energy_above_hull_meV_per_atom": 0, "magnetic_order": "none"}, "notes_on_the_results": {"notes": ["Charges from +3 to −1 were calculated, in a supercell of 64 atoms whose images lie 9.7 Å apart. There, at one mean-value k-point, away from Γ, VASP relaxed 16 defect structures with PBEsol, and then, with r²SCAN, the best at each charge that the defect held. A relaxation stops, often at its first step in the second functional, once it is predicted to gain under 4 meV more in the first or 8 meV in the second, and that gain is counted. One that runs out of steps may have up to 50 meV left. The size correction (after Kumagai and Oba) uses a static permittivity of 13.3 to 15.9 by axis. Of two sites it is on the one that is lowest at a charge of −1, by 0.32 eV in PBEsol. Its other charges were started only there, and on another site its levels may differ.", "VASP then ran HSE06 on five of the defect's structures and on the perfect cell, with the atoms held. Those are the states that were stable in r²SCAN or might become so, and the hybrid hasn't tested any other charge. The valence-band top is the perfect cell's highest level, moved by r²SCAN's step from its k-point to the true top, and the gap of 6.2 eV is HSE06's by our DFT code.", "As the Fermi level rises through the gap, the defect's charge goes from +2 to +1, then −1. (+2/+1) lies 1.05 eV above the valence-band top and 5.18 eV below the conduction-band bottom. (+1/−1) lies 1.53 eV above the valence-band top and 4.71 eV below the conduction-band bottom. It takes more than one electron at once (negative U), and there the charge 0 lies 0.45 eV higher.", "Counting from the valence-band top, the study from r²SCAN's energies, in the same gap, has (+2/+1) at 0.99 eV; (+1/−1) at 1.40 eV.", "At a charge of −1, it has 5 O at 2.07 to 2.38 Å, where La had 7 O at 2.39 to 2.64 Å, and lies 0.5 Å off the site. At a charge of +1, it has 6 O at 1.99 to 2.53 Å, where La had 7 O at 2.39 to 2.64 Å, and lies 0.5 Å off the site, and one O atom has moved 1.4 Å towards the defect's site. At a charge of +2, with one unpaired electron and 94% of the atoms' spin on two O, it has 6 O at 1.97 to 2.72 Å, where La had 7 O at 2.39 to 2.64 Å, and lies 0.6 Å off the site, and one O atom has moved 1.5 Å towards the defect's site.", "At a charge of +2, HSE06 leaves a force of 1.2 eV/Å, net of any in the perfect cell, on an atom, so that state might gain up to some tenths of an eV by relaxing.", "Much of the conduction-band bottom lies on La, whose 4f levels r²SCAN misplaces, so the defect's levels are less sure than usual.", "Places off the site weren't searched at a charge of −1, and so small an ion may lie lower at one. This Mg has no valence electron left to give once the defect's charge is −1, so at +1 the further holes are on the host's atoms, some of which may have formed a new bond. Only the nearest neighbours are listed, so longer bonds may be left out.", "HSE06 often makes so wide a gap too narrow, by a few tenths of an eV or, in the widest, by over 2 eV, so levels may lie further from one edge or both than is given, and one just inside the true gap may be missed.", "The remaining notes are on the crystal's structure and ground state.", "Learned potentials relaxed some other structures of this formula and put them higher, and DFT didn't calculate them, so one may still be lower."]}, "run_times": {"this_property": ["Our DFT code, r²SCAN single point (32 atoms, 24 k-points): 11 s on 4 vCPUs (AMD EPYC).", "Our DFT code, HSE06 single point with band energies (32 atoms, 12 k-points, bands at 4 k-points): 3.3 min on 16 vCPUs (AMD EPYC).", "Our DFT code, r²SCAN single point with band energies (32 atoms, 54 k-points, bands at 4 k-points): 13 s on 16 vCPUs (Intel Xeon).", "Our DFT code, r²SCAN DFPT Γ-point phonons, permittivity and Born charges with their ground state (32 atoms, 24 k-points, further k-points of its own for the field's response): 65 s on 16 vCPUs (AMD EPYC).", "pydefect, finite-size charge corrections, 21 runs: 2 to 4 s each on 4 vCPUs, summing to 53 s.", "Its runs, timed or not, include those on the perfect crystal, and the semilocal search for the defect's structures."]}}